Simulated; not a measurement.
{"formula": "ZnBeTe2", "space_group": "Pna2_1", "property": "infrared spectrum", "method": {"name": "r²SCAN+rVV10, from the harmonic vibrations at Γ and the Born charges, with the response to a field in r²SCAN", "program": "dft", "known_error": "In our tests of r²SCAN on 200 measured infrared and Raman lines of 41 crystals, half of the frequencies were within 1.6% and nine in ten within 7%, soft ones worst, but no intensity was compared with a measurement."}, "notes": ["By symmetry, the optical modes are 12A2, seen in Raman spectra alone; and 11A1 + 11B1 + 11B2, seen in both Raman and infrared spectra.", "Only a few kinds of bond are examined in naming a mode's motion, so it may also stretch others.", "The lines are at their harmonic, transverse frequencies. Stability away from Γ wasn't calculated. Intensities are areas, averaged over directions and for a mole of the formula as it's written. A relative one has the largest as 100, and is null where symmetry forbids the line. Brackets give the direction of the field that is absorbed. Only the main shares of the kinetic energy are given.", "The values leave out spin–orbit coupling.", "The remaining notes are on the crystal's structure and ground state.", "The gap in r²SCAN+rVV10 is typically 20 to 30% too narrow, by our tests.", "With spin–orbit coupling a gap in r²SCAN+rVV10 is usually too narrow, so it needn't be nearer the real one than the gap without."], "caution": "Some of these results are doubtful; see the notes after them.", "values": {"infrared_active_lines": 33, "strongest_line_cm-1": 442, "its_intensity_km_per_mol": 165, "total_intensity_km_per_mol": 978, "highest_polar_longitudinal_frequency_cm-1": 474, "lines": [{"frequency_cm-1": 52, "symmetry": "A2", "relative_intensity": null, "raman_active": true, "kinetic_energy": "Te 71%, Zn 27%"}, {"frequency_cm-1": 52, "symmetry": "B1 (∥ a)", "relative_intensity": 0, "raman_active": true, "kinetic_energy": "Te 71%, Zn 28%"}, {"frequency_cm-1": 52, "symmetry": "A1 (∥ c)", "relative_intensity": 0, "raman_active": true, "kinetic_energy": "Te 69%, Zn 30%"}, {"frequency_cm-1": 68, "symmetry": "A1 (∥ c)", "relative_intensity": 0, "raman_active": true, "kinetic_energy": "Te 62%, Zn 37%"}, {"frequency_cm-1": 72, "symmetry": "A2", "relative_intensity": null, "raman_active": true, "kinetic_energy": "Te 59%, Zn 41%"}, {"frequency_cm-1": 77, "symmetry": "B1 (∥ a)", "relative_intensity": 0, "raman_active": true, "kinetic_energy": "Te 70%, Zn 28%"}, {"frequency_cm-1": 78, "symmetry": "B2 (∥ b)", "relative_intensity": 0, "raman_active": true, "kinetic_energy": "Te 64%, Zn 35%"}, {"frequency_cm-1": 85, "symmetry": "A2", "relative_intensity": null, "raman_active": true, "kinetic_energy": "Te 79%, Zn 18%"}, {"frequency_cm-1": 88, "symmetry": "A1 (∥ c)", "relative_intensity": 0, "raman_active": true, "kinetic_energy": "Te 85%"}, {"frequency_cm-1": 90, "symmetry": "B2 (∥ b)", "relative_intensity": 0, "raman_active": true, "kinetic_energy": "Te 57%, Zn 42%"}, {"frequency_cm-1": 96, "symmetry": "A2", "relative_intensity": null, "raman_active": true, "kinetic_energy": "Te 79%, Zn 18%"}, {"frequency_cm-1": 99, "symmetry": "B1 (∥ a)", "relative_intensity": 3, "raman_active": true, "kinetic_energy": "Te 75%, Zn 21%"}, {"frequency_cm-1": 105, "symmetry": "A1 (∥ c)", "relative_intensity": 4, "raman_active": true, "kinetic_energy": "Te 79%, Zn 18%"}, {"frequency_cm-1": 111, "symmetry": "B2 (∥ b)", "relative_intensity": 2, "raman_active": true, "kinetic_energy": "Te 81%, Zn 15%"}, {"frequency_cm-1": 119, "symmetry": "B1 (∥ a)", "relative_intensity": 1, "raman_active": true, "kinetic_energy": "Te 87%"}, {"frequency_cm-1": 119, "symmetry": "A2", "relative_intensity": null, "raman_active": true, "kinetic_energy": "Te 87%"}, {"frequency_cm-1": 134, "symmetry": "A2", "relative_intensity": null, "raman_active": true, "kinetic_energy": "Te 95%"}, {"frequency_cm-1": 135, "symmetry": "B2 (∥ b)", "relative_intensity": 0, "raman_active": true, "kinetic_energy": "Te 99%"}, {"frequency_cm-1": 136, "symmetry": "A1 (∥ c)", "relative_intensity": 0, "raman_active": true, "kinetic_energy": "Te 99%"}, {"frequency_cm-1": 145, "symmetry": "B2 (∥ b)", "relative_intensity": 0, "raman_active": true, "kinetic_energy": "Te 99%"}, {"frequency_cm-1": 152, "symmetry": "B1 (∥ a)", "relative_intensity": 0, "raman_active": true, "kinetic_energy": "Te 95%"}, {"frequency_cm-1": 178, "symmetry": "A1 (∥ c)", "relative_intensity": 3, "raman_active": true, "kinetic_energy": "Zn 68%, Te 32%"}, {"frequency_cm-1": 180, "symmetry": "B2 (∥ b)", "relative_intensity": 34, "raman_active": true, "kinetic_energy": "Zn 70%, Te 30%"}, {"frequency_cm-1": 180, "symmetry": "A2", "relative_intensity": null, "raman_active": true, "kinetic_energy": "Zn 63%, Te 37%"}, {"frequency_cm-1": 182, "symmetry": "B1 (∥ a)", "relative_intensity": 2, "raman_active": true, "kinetic_energy": "Zn 64%, Te 36%"}, {"frequency_cm-1": 183, "symmetry": "A1 (∥ c)", "relative_intensity": 3, "raman_active": true, "kinetic_energy": "Zn 59%, Te 41%"}, {"frequency_cm-1": 184, "symmetry": "B1 (∥ a)", "relative_intensity": 28, "raman_active": true, "kinetic_energy": "Zn 60%, Te 40%"}, {"frequency_cm-1": 185, "symmetry": "B2 (∥ b)", "relative_intensity": 2, "raman_active": true, "kinetic_energy": "Zn 63%, Te 37%"}, {"frequency_cm-1": 185, "symmetry": "A1 (∥ c)", "relative_intensity": 33, "raman_active": true, "kinetic_energy": "Zn 56%, Te 44%"}, {"frequency_cm-1": 187, "symmetry": "A2", "relative_intensity": null, "raman_active": true, "kinetic_energy": "Zn 61%, Te 39%"}, {"frequency_cm-1": 188, "symmetry": "A2", "relative_intensity": null, "raman_active": true, "kinetic_energy": "Zn 56%, Te 44%"}, {"frequency_cm-1": 189, "symmetry": "B1 (∥ a)", "relative_intensity": 2, "raman_active": true, "kinetic_energy": "Zn 64%, Te 36%"}, {"frequency_cm-1": 189, "symmetry": "B2 (∥ b)", "relative_intensity": 4, "raman_active": true, "kinetic_energy": "Zn 53%, Te 47%"}, {"frequency_cm-1": 421, "symmetry": "B2 (∥ b)", "relative_intensity": 3, "raman_active": true, "kinetic_energy": "Be 96%", "motion": "stretches Be–Te"}, {"frequency_cm-1": 425, "symmetry": "A1 (∥ c)", "relative_intensity": 12, "raman_active": true, "kinetic_energy": "Be 96%", "motion": "stretches Be–Te"}, {"frequency_cm-1": 426, "symmetry": "B1 (∥ a)", "relative_intensity": 88, "raman_active": true, "kinetic_energy": "Be 94%", "motion": "stretches Be–Te"}, {"frequency_cm-1": 430, "symmetry": "A2", "relative_intensity": null, "raman_active": true, "kinetic_energy": "Be 95%", "motion": "stretches Be–Te"}, {"frequency_cm-1": 433, "symmetry": "A1 (∥ c)", "relative_intensity": 60, "raman_active": true, "kinetic_energy": "Be 95%", "motion": "stretches Be–Te"}, {"frequency_cm-1": 435, "symmetry": "A2", "relative_intensity": null, "raman_active": true, "kinetic_energy": "Be 96%", "motion": "stretches Be–Te"}, {"frequency_cm-1": 442, "symmetry": "A1 (∥ c)", "relative_intensity": 100, "raman_active": true, "kinetic_energy": "Be 96%", "motion": "stretches Be–Te"}, {"frequency_cm-1": 445, "symmetry": "B2 (∥ b)", "relative_intensity": 72, "raman_active": true, "kinetic_energy": "Be 97%", "motion": "stretches Be–Te"}, {"frequency_cm-1": 449, "symmetry": "B1 (∥ a)", "relative_intensity": 56, "raman_active": true, "kinetic_energy": "Be 96%", "motion": "stretches Be–Te"}, {"frequency_cm-1": 461, "symmetry": "B2 (∥ b)", "relative_intensity": 67, "raman_active": true, "kinetic_energy": "Be 97%", "motion": "stretches Be–Te"}, {"frequency_cm-1": 463, "symmetry": "A2", "relative_intensity": null, "raman_active": true, "kinetic_energy": "Be 98%", "motion": "stretches Be–Te"}, {"frequency_cm-1": 465, "symmetry": "B1 (∥ a)", "relative_intensity": 14, "raman_active": true, "kinetic_energy": "Be 98%", "motion": "stretches Be–Te"}]}, "structure": {"cell": {"a": 7.128, "b": 8.268, "c": 6.81}, "sites": [["Zn", "4a", 0.0863, 0.1241, 0], ["Be", "4a", 0.0787, 0.6257, 0.0017], ["Te", "4a", 0.071, 0.6132, 0.6414], ["Te", "4a", 0.0955, 0.1368, 0.6142]], "relaxed_in": "r²SCAN+rVV10", "starting_structure": "a calculated one from the Alexandria database"}, "ground_state": {"method": "r²SCAN+rVV10", "program": "dft", "energy_above_hull_meV_per_atom": 10, "magnetic_order": "none"}, "notes_on_the_results": {"notes": ["The second strongest line, at 426 cm⁻¹, is 88% as strong as the strongest, so a small error could make them change places.", "The Born charges, as means over directions and each element's atoms, are 1.90 for Zn, 1.45 for Be and −1.68 for Te."]}, "run_times": {"this_property": ["r²SCAN+rVV10 finite-difference Γ-point phonons with their ground state (16 atoms, 36 k-points): 1.8 min on 16 vCPUs (AMD EPYC).", "r²SCAN DFPT permittivity and Born charges with their ground state (16 atoms, 36 k-points, 100-point k-mesh for the density and further k-points of its own for the field's response): 2.2 min on 16 vCPUs (Intel Xeon).", "Together these used 64 vCPU-minutes."]}}